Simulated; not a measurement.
{"formula": "C18H3BF12", "space_group": "Aea2", "property": "electric field gradients and quadrupole couplings", "method": {"name": "r²SCAN+rVV10", "program": "dft", "known_error": "In our tests on 74 crystals, 83 quadrupole couplings of various elements lay typically 10% from the measured ones, and within 25% four times in five, though small ones can be far off."}, "notes": ["The gradients are for atoms at rest. Vzz is the tensor's principal value of largest size. A coupling is the size of eQVzz/h, for the isotope's tabulated quadrupole moment Q (Stone, IAEA, INDC(NDS)-0833, 2021). A site's number counts its element's sites in the structure's order.", "Our tests had no ²H. Where water or a CH₃, NH₃ or NH₄ group turns, a measured coupling is an average, and can be far smaller.", "The remaining notes are on the crystal's structure and ground state.", "In a crystal of molecules, the gap in r²SCAN+rVV10 was typically 35 to 45% narrower than by G₀W₀ in our tests."], "caution": "Some of these results are doubtful; see the notes after them.", "structure": {"cell": {"a": 8.301, "b": 17.738, "c": 10.4}, "sites": [["C", "4a", 0, 0, 0], ["C", "4a", 0, 0, 0.2744], ["C", "8b", 0.0149, 0.0972, 0.6109], ["C", "8b", 0.0169, 0.3329, 0.1641], ["C", "8b", 0.0442, 0.063, 0.2022], ["C", "8b", 0.0475, 0.0627, 0.0691], ["C", "8b", 0.0573, 0.4276, 0.997], ["C", "8b", 0.131, 0.2857, 0.1107], ["C", "8b", 0.1716, 0.3782, 0.945], ["C", "8b", 0.2084, 0.3094, 0], ["H", "4a", 0, 0, 0.8959], ["H", "8b", 0.1584, 0.2319, 0.1542], ["B", "4a", 0, 0, 0.4252], ["F", "8b", 0.0637, 0.1885, 0.7691], ["F", "8b", 0.0925, 0.1262, 0.2615], ["F", "8b", 0.1001, 0.1242, 0.0075], ["F", "8b", 0.1223, 0.0534, 0.6718], ["F", "8b", 0.1819, 0.2651, 0.4441], ["F", "8b", 0.2518, 0.3974, 0.8378]], "relaxed_in": "r²SCAN+rVV10", "starting_structure": "a measured one from the Crystallography Open Database"}, "values": {"sites": {"C1": {"Vzz_1e21_V_per_m2": 1.95, "asymmetry": 0.15}, "C2": {"Vzz_1e21_V_per_m2": 1.98, "asymmetry": 0.93}, "C3": {"Vzz_1e21_V_per_m2": 4.06, "asymmetry": 0.78}, "C4": {"Vzz_1e21_V_per_m2": 3.95, "asymmetry": 0.74}, "C5": {"Vzz_1e21_V_per_m2": 4.03, "asymmetry": 0.77}, "C6": {"Vzz_1e21_V_per_m2": 4.07, "asymmetry": 0.7}, "C7": {"Vzz_1e21_V_per_m2": 1.95, "asymmetry": 0.97}, "C8": {"Vzz_1e21_V_per_m2": 2.25, "asymmetry": 0.25}, "C9": {"Vzz_1e21_V_per_m2": 4.07, "asymmetry": 0.77}, "C10": {"Vzz_1e21_V_per_m2": 3.95, "asymmetry": 0.76}, "H1": {"Vzz_1e21_V_per_m2": 2.86, "asymmetry": 0.06, "isotope": "2H", "quadrupole_coupling_size_MHz": 0.198, "highest_NQR_line_MHz": 0.151}, "H2": {"Vzz_1e21_V_per_m2": 2.86, "asymmetry": 0.07, "isotope": "2H", "quadrupole_coupling_size_MHz": 0.197, "highest_NQR_line_MHz": 0.151}, "B": {"Vzz_1e21_V_per_m2": 4.2, "asymmetry": 0.03, "Vzz_axis": "at 89° to its shortest bond (to C)", "isotope": "11B", "quadrupole_coupling_size_MHz": 4.12, "highest_NQR_line_MHz": 2.06}, "F1": {"Vzz_1e21_V_per_m2": 28.6, "asymmetry": 0.15}, "F2": {"Vzz_1e21_V_per_m2": 28.0, "asymmetry": 0.15}, "F3": {"Vzz_1e21_V_per_m2": 28.3, "asymmetry": 0.15}, "F4": {"Vzz_1e21_V_per_m2": 27.9, "asymmetry": 0.18}, "F5": {"Vzz_1e21_V_per_m2": 28.6, "asymmetry": 0.15}, "F6": {"Vzz_1e21_V_per_m2": 27.9, "asymmetry": 0.18}}}, "ground_state": {"method": "r²SCAN+rVV10", "program": "dft", "energy_above_hull_meV_per_atom": 436, "magnetic_order": "none"}, "notes_on_the_results": {"notes": ["Among the atoms of B, Vzz lies along 2 different directions.", "By Löwdin's projections, B's p orbital along the axis of Vzz holds 0.32 electrons, and the two across it 0.83 each on average. These counts move charge from anions to cations, so they compare only between sites with like neighbours, and to about 0.03 electron. In our tests such counts followed large changes of a gradient, but not always those of about 10%.", "Where the asymmetry is near 1, Vzz's sign and axis say little.", "The remaining notes are on the crystal's structure and ground state.", "Its volume ends 7% smaller and its cell's a ends 7% shorter than in the measured structure from which it began. The calculation leaves out thermal and zero-point expansion."]}, "run_times": {"this_property": ["r²SCAN+rVV10 single point with electric field gradients (68 atoms, 75 k-points): 39 s on 16 vCPUs (Intel Xeon).", "r²SCAN+rVV10 single point (68 atoms, 75 k-points): 96 s on 16 vCPUs (Intel Xeon).", "Together these used 36 vCPU-minutes."]}}